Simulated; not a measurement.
{"formula": "Ba2RhGa7", "space_group": "P-4m2", "property": "Bader charges", "method": {"name": "r²SCAN, with Bader's analysis of the density", "program": "our DFT code", "known_error": "In our tests on over 100 crystals, our DFT code's and VASP's mean charges of an element differed by 0.01 e in the median, and by about 0.3 e at most, in perchlorates, where our DFT code's match a calculation with all the electrons."}, "notes": ["Sites are numbered by element in the order of the structure's list, and are given only where an element's atoms differ by 0.05 e or more.", "A Bader charge is not an oxidation state: in a salt it's usually smaller, and in an alloy it also counts how the atoms share the space.", "Our own script averages the atoms' charges, and gives any maximum of the density on a bond between two like atoms of a non-metal or metalloid to those atoms.", "Electrons between the atoms, as in an electride, count as an atom's unless the density has a maximum there."], "structure": {"cell": {"a": 4.532, "c": 10.603}, "sites": [["Ba", "2g", 0, 0.5, 0.2448], ["Rh", "1a", 0, 0, 0], ["Ga", "1b", 0.5, 0.5, 0], ["Ga", "1c", 0.5, 0.5, 0.5], ["Ga", "1d", 0, 0, 0.5], ["Ga", "2g", 0, 0.5, 0.6324], ["Ga", "2g", 0, 0.5, 0.887]], "relaxed_in": "r²SCAN", "starting_structure": "a calculated one from the Alexandria database"}, "values": {"mean_charges_e": {"Ba": 1.21, "Rh": -0.82, "Ga": -0.23}, "charges_of_unlike_sites_e": {"Ga1": -0.18, "Ga2": -0.23, "Ga3": -0.23, "Ga4": -0.39, "Ga5": -0.09}, "mean_basin_volumes_Å3": {"Ba": 25.6, "Rh": 22.9, "Ga": 20.5}}, "ground_state": {"method": "r²SCAN", "program": "our DFT code", "energy_above_hull_meV_per_atom": 69, "magnetic_order": "none"}, "run_times": {"this_property": ["Our DFT code, r²SCAN single point with Bader charges (10 atoms, 384 k-points): 43 s on 4 vCPUs (Intel Xeon)."]}}